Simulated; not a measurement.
{"formula": "Fr2LaInBr6", "space_group": "Fm-3m", "property": "relaxed structure and formation energy", "method": {"name": "r²SCAN+rVV10", "program": "dft", "known_error": "On compounds with a large volume per atom in our tests, it missed measured formation enthalpies by 0.06 eV per atom and volumes by 1.7% on average."}, "notes": ["A learned potential took the relaxation's first steps, and DFT finished it. No distortion of lower symmetry was looked for, except any that an order of spins or orbitals brings, so the crystal may be unstable against one.", "The values with spin–orbit coupling rest on a further run, with no atom moved. All the others leave it out.", "The hull is built from a list of measured and predicted phases of these elements, in the same method. Most of those were relaxed by a learned potential and then loosely by DFT, which in a few left the potential's cell as it was.", "Our list of phases has no other structure of this formula, so none was compared.", "Nearly all the compounds of Fr from which the hull is built are copies of like elements' compounds, so a missing competing phase is likelier than usual.", "Francium has no stable isotope, so this crystal is radioactive.", "The gap of a halide in r²SCAN+rVV10 is typically 25 to 35% too narrow, by our tests."], "structure": {"cell": {"a": 12.003}, "sites": [["Fr", "8c", 0.25, 0.25, 0.25], ["La", "4a", 0, 0, 0], ["In", "4b", 0.5, 0.5, 0.5], ["Br", "24e", 0.2421, 0, 0]], "relaxed_in": "r²SCAN+rVV10", "before_relaxation": {"source": "a guess, made by putting other elements into a known structure and scaling its cell", "space_group": "Fm-3m", "cell": {"a": 12.245}, "sites": [["Fr", "8c", 0.25, 0.25, 0.25], ["La", "4a", 0, 0, 0], ["In", "4b", 0.5, 0.5, 0.5], ["Br", "24e", 0.234, 0, 0]]}}, "values": {"formation_energy_eV_per_atom": -1.828, "energy_above_hull_meV_per_atom": 63, "band_gap_eV": 2.82, "gap_is_direct": false, "least_direct_gap_eV": 2.84, "density_g_per_cm3": 4.53, "volume_Å3_per_atom": 43.23, "magnetic_order": "none", "formation_energy_with_spin_orbit_eV_per_atom": -1.823, "band_gap_with_spin_orbit_eV": 2.76, "least_direct_gap_with_spin_orbit_eV": 2.77, "dimensions_of_bonding": 3, "is_polar": false, "nearest_neighbours_Å": {"La–Br": 2.91, "In–Br": 3.09, "Fr–Br": 4.24}, "neighbours": {"Fr": "12 Br at 4.24 Å [FrBr₁₂ cuboctahedron]", "La": "6 Br at 2.91 Å [LaBr₆ octahedron]", "In": "6 Br at 3.09 Å [InBr₆ octahedron]", "Br": "1 La at 2.91 Å, 1 In at 3.09 Å and 4 Fr at 4.24 Å"}, "lowest_mixture_of_other_formulas": [{"formula": "Fr2LaBr5", "space_group": "Pnma", "share_of_atoms": 0.8, "formation_energy_eV_per_atom": -2.179, "structure_is_by_analogy": true}, {"formula": "InBr", "space_group": "Cmcm", "share_of_atoms": 0.2, "formation_energy_eV_per_atom": -0.741, "structure_is_from": "the Materials Project"}], "energy_above_that_mixture_meV_per_atom": 63}, "notes_on_the_results": {"notes": ["Through its 6 Br, La shares corners with 6 In. Through its 6 Br, In shares corners with 6 La. That count leaves out Fr.", "The formation energy is relative to bcc Fr (a calculated form, as the solid has never been made), double hcp La, fcc In and solid Br₂.", "No moments survive from a start with parallel spins.", "The band gap is indirect, from L to Γ. The least direct gap lies at L."]}, "run_times": {"relaxation_and_ground_state": ["The learned potential PET-MAD, first guess at the structure, which DFT may not use (10 atoms): 11 s on 4 vCPUs (AMD EPYC).", "r²SCAN+rVV10 single point, 2 runs (10 atoms): 41 s (16 k-points) and 65 s (3×3×3 k-mesh, spin-polarised) on 4 vCPUs (Intel Xeon).", "r²SCAN+rVV10 relaxation (10 atoms, 3×3×3 k-mesh, 5 steps): 2.3 min on 4 vCPUs (Intel Xeon).", "r²SCAN+rVV10 relaxation (10 atoms, 5×5×5 k-mesh, 2 steps): 17 s on 16 vCPUs (Intel Xeon).", "r²SCAN+rVV10 single point with band energies, 2 runs (10 atoms, 3×3×3 k-mesh): 50 s (bands at 13 k-points) and 62 s (bands at 22 k-points) on 4 vCPUs (Intel Xeon).", "r²SCAN+rVV10+SOC single point with band energies (10 atoms, 16 k-points, bands at 9 k-points): 47 s on 16 vCPUs (Intel Xeon).", "Together these used 42 vCPU-minutes."]}}